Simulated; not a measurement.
{"material": "amorphous Ge₀.₉Si₀.₁O₁.₇₁N₀.₁₉ on GaN", "family": "amorphous insulators on GaN and silicon carbide", "design": {"channel": "GaN", "host": "Ge", "guest": "Si", "share": 0.1, "nitrogen": 0.1}, "what": "one periodic stack of amorphous Ge₀.₉Si₀.₁O₁.₇₁N₀.₁₉ and GaN(0001), with two interfaces", "formula": "Ga120Ge37H18N128O79Si4", "method": "Quenched from the melt with the learned potential PET-MAD, and partly relaxed in r²SCAN with the channel's inner planes held. The barriers use this stack's line-up, HSE06 edges for the channel, and dielectric-dependent PBE0 edges for the vibrating glass. The channel is two mirrored halves, whose backs are capped with hydrogen and face each other across a gap.", "check_against_measurements": {"summary": "Barriers for holes were compared with 18 photoemission values from three groups, mostly of simple oxides on GaN. A change of insulator within one group's values was 0.63 eV off, against 1.03 eV for predicting no change, but among the metal oxides alone it was hardly better than predicting no change. Barriers for electrons failed the same check (1.6 eV off, no better than no change), and oxynitrides, the interface's own dipole and the other properties are unchecked.", "properties": {"barrier for holes": {"bar": "missed, with an error in a change of 0.63 eV, where 0.5 was allowed and predicting no change gives 1.03", "least_change_taken_as_resolved": "0.65 eV"}}, "failed": {"barrier for electrons": "an error in a change of 1.63 eV, against a bar of 0.50 and 1.60 for predicting no change"}}, "known_limit": "Against 12 measured cases on GaN and SiC, ten of this method's conduction edges were within about 0.8 eV, as often high as low. MgO's was about 3 eV too low, and that of an oxide of Al and Ti 1.5 eV too high. So a change in the barrier for electrons between insulators was no better than predicting none.", "caveats": ["By our own rule, a cell is partly crystallised if its cations' strongest Bragg peak is over half a perfect crystal's. Glassy ones have 0.15 to 0.4 of it, and some lie between.", "The hybrid's gaps of these glasses can miss those of real films by about 2 eV either way. Silica's is 9.9 eV against a measured 8.9 (Afanas'ev and Stesmans, 2000), and MgO's barriers on GaN are 2.3 eV for holes and 0.1 for electrons, against a measured 1.2 and 2.8 (Supardan and colleagues, 2019)."], "quench_ps": 13.8, "partly_crystallised": false, "strongest_bragg_peak_of_the_cations": 0.302, "barriers_ev": {"electrons": 0.09, "holes": 2.875}, "r2scan_gap_at_one_k_point_ev": 0.61, "largest_force_left_ev_angstrom": 0.069, "structure_from_learned_potential": {"lattice_angstrom": [[9.567, 5.524, 0.0], [-9.567, 5.524, 0.0], [0.0, 0.0, 48.589]], "sites_fractional": [["Ga", 0.0118, 0.5045, 0.5781], ["Ga", 0.1699, 0.8361, 0.5777], ["Ga", 0.9999, 0.9991, 0.5743], ["Ga", 0.1558, 0.3244, 0.5797], ["Ga", 0.331, 0.6606, 0.5825], ["Ga", 0.3351, 0.1681, 0.5762], ["Ga", 0.4976, 0.4942, 0.5793], ["Ga", 0.6696, 0.835, 0.5769], ["Ga", 0.5007, 0.9986, 0.5775], ["Ga", 0.6635, 0.3281, 0.579], ["Ga", 0.8385, 0.6622, 0.5771], ["Ga", 0.8321, 0.1727, 0.5769], ["N", 0.1744, 0.6747, 0.564], ["N", 0.3364, 0.0018, 0.5638], ["N", 0.1658, 0.166, 0.5633], ["N", 0.329, 0.4934, 0.5669], ["N", 0.4999, 0.829, 0.5646], ["N", 0.5008, 0.335, 0.5639], ["N", 0.6679, 0.6638, 0.5664], ["N", 0.8343, 0.0031, 0.564], ["N", 0.6631, 0.165, 0.5636], ["N", 0.8355, 0.4928, 0.565], ["N", 0.9995, 0.8308, 0.5633], ["N", 0.0008, 0.3358, 0.5632], ["Ga", 0.1686, 0.6681, 0.5245], ["Ga", 0.3339, 1.0, 0.5242], ["Ga", 0.1671, 0.1679, 0.5238], ["Ga", 0.3321, 0.4994, 0.5259], ["Ga", 0.4987, 0.8321, 0.5249], ["Ga", 0.5003, 0.3338, 0.5242], ["Ga", 0.6665, 0.6658, 0.5248], ["Ga", 0.8332, 0.0009, 0.5238], ["Ga", 0.6657, 0.1664, 0.5242], ["Ga", 0.8339, 0.4977, 0.5247], ["Ga", 0.0005, 0.8325, 0.5237], ["Ga", 0.0006, 0.3341, 0.524], ["N", 0.0, 0.5, 0.5108], ["N", 0.1667, 0.8333, 0.5108], ["N", 0.0, 0.0, 0.5108], ["N", 0.1667, 0.3333, 0.5108], ["N", 0.3333, 0.6667, 0.5108], ["N", 0.3333, 0.1667, 0.5108], ["N", 0.5, 0.5, 0.5108], ["N", 0.6667, 0.8333, 0.5108], ["N", 0.5, 0.0, 0.5108], ["N", 0.6667, 0.3333, 0.5108], ["N", 0.8333, 0.6667, 0.5108], ["N", 0.8333, 0.1667, 0.5108], ["Ga", 0.0, 0.5, 0.4705], ["Ga", 0.1667, 0.8333, 0.4705], ["Ga", 0.0, 0.0, 0.4705], ["Ga", 0.1667, 0.3333, 0.4705], ["Ga", 0.3333, 0.6667, 0.4705], ["Ga", 0.3333, 0.1667, 0.4705], ["Ga", 0.5, 0.5, 0.4705], ["Ga", 0.6667, 0.8333, 0.4705], ["Ga", 0.5, 0.0, 0.4705], ["Ga", 0.6667, 0.3333, 0.4705], ["Ga", 0.8333, 0.6667, 0.4705], ["Ga", 0.8333, 0.1667, 0.4705], ["N", 0.1667, 0.6667, 0.4574], ["N", 0.3333, 1.0, 0.4574], ["N", 0.1667, 0.1667, 0.4574], ["N", 0.3333, 0.5, 0.4574], ["N", 0.5, 0.8333, 0.4574], ["N", 0.5, 0.3333, 0.4574], ["N", 0.6667, 0.6667, 0.4574], ["N", 0.8333, 1.0, 0.4574], ["N", 0.6667, 0.1667, 0.4574], ["N", 0.8333, 0.5, 0.4574], ["N", 0.0, 0.8333, 0.4574], ["N", 1.0, 0.3333, 0.4574], ["Ga", 0.1667, 0.6667, 0.4171], ["Ga", 0.3333, 1.0, 0.4171], ["Ga", 0.1667, 0.1667, 0.4171], ["Ga", 0.3333, 0.5, 0.4171], ["Ga", 0.5, 0.8333, 0.4171], ["Ga", 0.5, 0.3333, 0.4171], ["Ga", 0.6667, 0.6667, 0.4171], ["Ga", 0.8333, 1.0, 0.4171], ["Ga", 0.6667, 0.1667, 0.4171], ["Ga", 0.8333, 0.5, 0.4171], ["Ga", 0.0, 0.8333, 0.4171], ["Ga", 1.0, 0.3333, 0.4171], ["N", 0.0, 0.5, 0.4039], ["N", 0.1667, 0.8333, 0.4039], ["N", 0.0, 0.0, 0.4039], ["N", 0.1667, 0.3333, 0.4039], ["N", 0.3333, 0.6667, 0.4039], ["N", 0.3333, 0.1667, 0.4039], ["N", 0.5, 0.5, 0.4039], ["N", 0.6667, 0.8333, 0.4039], ["N", 0.5, 0.0, 0.4039], ["N", 0.6667, 0.3333, 0.4039], ["N", 0.8333, 0.6667, 0.4039], ["N", 0.8333, 0.1667, 0.4039], ["Ga", 0.0, 0.5, 0.3636], ["Ga", 0.1667, 0.8333, 0.3636], ["Ga", 0.0, 0.0, 0.3636], ["Ga", 0.1667, 0.3333, 0.3636], ["Ga", 0.3333, 0.6667, 0.3636], ["Ga", 0.3333, 0.1667, 0.3636], ["Ga", 0.5, 0.5, 0.3636], ["Ga", 0.6667, 0.8333, 0.3636], ["Ga", 0.5, 0.0, 0.3636], ["Ga", 0.6667, 0.3333, 0.3636], ["Ga", 0.8333, 0.6667, 0.3636], ["Ga", 0.8333, 0.1667, 0.3636], ["N", 0.1667, 0.6667, 0.3505], ["N", 0.3333, 1.0, 0.3505], ["N", 0.1667, 0.1667, 0.3505], ["N", 0.3333, 0.5, 0.3505], ["N", 0.5, 0.8333, 0.3505], ["N", 0.5, 0.3333, 0.3505], ["N", 0.6667, 0.6667, 0.3505], ["N", 0.8333, 1.0, 0.3505], ["N", 0.6667, 0.1667, 0.3505], ["N", 0.8333, 0.5, 0.3505], ["N", 0.0, 0.8333, 0.3505], ["N", 1.0, 0.3333, 0.3505], ["H", 0.3333, 1.0, 0.3295], ["H", 0.1667, 0.1667, 0.3295], ["H", 0.3333, 0.5, 0.3295], ["H", 0.5, 0.8333, 0.3295], ["H", 0.6667, 0.6667, 0.3295], ["H", 0.6667, 0.1667, 0.3295], ["H", 0.8333, 0.5, 0.3295], ["H", 0.0, 0.8333, 0.3295], ["H", 1.0, 0.3333, 0.3295], ["Ga", 0.9981, 0.5018, 0.9982], ["Ga", 0.1643, 0.8419, 0.9961], ["Ga", 0.9949, 0.0014, 0.0008], ["Ga", 0.1645, 0.329, 0.0022], ["Ga", 0.3324, 0.6642, 0.9982], ["Ga", 0.3323, 0.1673, 0.0011], ["Ga", 0.4985, 0.4974, 0.0017], ["Ga", 0.663, 0.8307, 0.0004], ["Ga", 0.4939, 0.9997, 0.0016], ["Ga", 0.6655, 0.3274, 0.0028], ["Ga", 0.8264, 0.6637, 0.0011], ["Ga", 0.8242, 0.162, 0.0001], ["N", 0.1663, 0.671, 0.0101], ["N", 0.3275, 0.9982, 0.014], ["N", 0.164, 0.1645, 0.0152], ["N", 0.3331, 0.4998, 0.014], ["N", 0.496, 0.8313, 0.0124], ["N", 0.5008, 0.3332, 0.0138], ["N", 0.6622, 0.664, 0.0141], ["N", 0.8276, 0.9988, 0.0136], ["N", 0.6634, 0.1612, 0.0152], ["N", 0.833, 0.5005, 0.0138], ["N", 0.9938, 0.8309, 0.0123], ["N", 0.9935, 0.3315, 0.0117], ["Ga", 0.167, 0.6683, 0.0517], ["Ga", 0.3318, 0.9992, 0.0534], ["Ga", 0.1665, 0.1662, 0.0541], ["Ga", 0.3336, 0.5007, 0.0537], ["Ga", 0.4993, 0.8327, 0.0529], ["Ga", 0.4997, 0.333, 0.0538], ["Ga", 0.6664, 0.6665, 0.0539], ["Ga", 0.833, 0.0001, 0.0535], ["Ga", 0.6666, 0.1654, 0.0544], ["Ga", 0.8342, 0.5005, 0.0536], ["Ga", 0.0002, 0.8333, 0.0527], ["Ga", 0.9985, 0.3332, 0.0528], ["N", 0.0, 0.5, 0.0666], ["N", 0.1667, 0.8333, 0.0666], ["N", 0.0, 0.0, 0.0666], ["N", 0.1667, 0.3333, 0.0666], ["N", 0.3333, 0.6667, 0.0666], ["N", 0.3333, 0.1667, 0.0666], ["N", 0.5, 0.5, 0.0666], ["N", 0.6667, 0.8333, 0.0666], ["N", 0.5, 0.0, 0.0666], ["N", 0.6667, 0.3333, 0.0666], ["N", 0.8333, 0.6667, 0.0666], ["N", 0.8333, 0.1667, 0.0666], ["Ga", 0.0, 0.5, 0.1069], ["Ga", 0.1667, 0.8333, 0.1069], ["Ga", 0.0, 0.0, 0.1069], ["Ga", 0.1667, 0.3333, 0.1069], ["Ga", 0.3333, 0.6667, 0.1069], ["Ga", 0.3333, 0.1667, 0.1069], ["Ga", 0.5, 0.5, 0.1069], ["Ga", 0.6667, 0.8333, 0.1069], ["Ga", 0.5, 0.0, 0.1069], ["Ga", 0.6667, 0.3333, 0.1069], ["Ga", 0.8333, 0.6667, 0.1069], ["Ga", 0.8333, 0.1667, 0.1069], ["N", 0.1667, 0.6667, 0.1201], ["N", 0.3333, 1.0, 0.1201], ["N", 0.1667, 0.1667, 0.1201], ["N", 0.3333, 0.5, 0.1201], ["N", 0.5, 0.8333, 0.1201], ["N", 0.5, 0.3333, 0.1201], ["N", 0.6667, 0.6667, 0.1201], ["N", 0.8333, 1.0, 0.1201], ["N", 0.6667, 0.1667, 0.1201], ["N", 0.8333, 0.5, 0.1201], ["N", 0.0, 0.8333, 0.1201], ["N", 1.0, 0.3333, 0.1201], ["Ga", 0.1667, 0.6667, 0.1604], ["Ga", 0.3333, 1.0, 0.1604], ["Ga", 0.1667, 0.1667, 0.1604], ["Ga", 0.3333, 0.5, 0.1604], ["Ga", 0.5, 0.8333, 0.1604], ["Ga", 0.5, 0.3333, 0.1604], ["Ga", 0.6667, 0.6667, 0.1604], ["Ga", 0.8333, 1.0, 0.1604], ["Ga", 0.6667, 0.1667, 0.1604], ["Ga", 0.8333, 0.5, 0.1604], ["Ga", 0.0, 0.8333, 0.1604], ["Ga", 1.0, 0.3333, 0.1604], ["N", 0.0, 0.5, 0.1735], ["N", 0.1667, 0.8333, 0.1735], ["N", 0.0, 0.0, 0.1735], ["N", 0.1667, 0.3333, 0.1735], ["N", 0.3333, 0.6667, 0.1735], ["N", 0.3333, 0.1667, 0.1735], ["N", 0.5, 0.5, 0.1735], ["N", 0.6667, 0.8333, 0.1735], ["N", 0.5, 0.0, 0.1735], ["N", 0.6667, 0.3333, 0.1735], ["N", 0.8333, 0.6667, 0.1735], ["N", 0.8333, 0.1667, 0.1735], ["Ga", 0.0, 0.5, 0.2138], ["Ga", 0.1667, 0.8333, 0.2138], ["Ga", 0.0, 0.0, 0.2138], ["Ga", 0.1667, 0.3333, 0.2138], ["Ga", 0.3333, 0.6667, 0.2138], ["Ga", 0.3333, 0.1667, 0.2138], ["Ga", 0.5, 0.5, 0.2138], ["Ga", 0.6667, 0.8333, 0.2138], ["Ga", 0.5, 0.0, 0.2138], ["Ga", 0.6667, 0.3333, 0.2138], ["Ga", 0.8333, 0.6667, 0.2138], ["Ga", 0.8333, 0.1667, 0.2138], ["N", 0.1667, 0.6667, 0.227], ["N", 0.3333, 1.0, 0.227], ["N", 0.1667, 0.1667, 0.227], ["N", 0.3333, 0.5, 0.227], ["N", 0.5, 0.8333, 0.227], ["N", 0.5, 0.3333, 0.227], ["N", 0.6667, 0.6667, 0.227], ["N", 0.8333, 1.0, 0.227], ["N", 0.6667, 0.1667, 0.227], ["N", 0.8333, 0.5, 0.227], ["N", 0.0, 0.8333, 0.227], ["N", 1.0, 0.3333, 0.227], ["H", 0.3333, 1.0, 0.248], ["H", 0.1667, 0.1667, 0.248], ["H", 0.3333, 0.5, 0.248], ["H", 0.5, 0.8333, 0.248], ["H", 0.6667, 0.6667, 0.248], ["H", 0.6667, 0.1667, 0.248], ["H", 0.8333, 0.5, 0.248], ["H", 0.0, 0.8333, 0.248], ["H", 1.0, 0.3333, 0.248], ["O", 0.3856, 0.4483, 0.7246], ["O", 0.7255, 0.8402, 0.7058], ["O", 0.6129, 0.669, 0.9156], ["O", 0.2989, 0.1586, 0.7071], ["O", 0.5101, 0.2728, 0.8738], ["O", 0.3127, 0.4269, 0.9154], ["Ge", 0.6571, 0.0781, 0.7717], ["O", 0.5802, 0.357, 0.7144], ["O", 0.4912, 0.034, 0.9653], ["Ge", 0.3046, 0.0628, 0.6777], ["Ge", 0.1678, 0.2606, 0.9071], ["O", 0.5664, 0.8942, 0.6653], ["Ge", 0.5695, 0.7709, 0.6869], ["O", 0.8787, 0.635, 0.6124], ["O", 0.2844, 0.6294, 0.756], ["O", 0.2505, 0.8952, 0.6907], ["Ge", 0.1866, 0.5524, 0.8302], ["O", 0.0132, 0.2399, 0.9217], ["O", 0.1025, 0.6587, 0.7139], ["O", 0.3264, 0.1834, 0.9642], ["Ge", 0.6645, 0.5387, 0.7969], ["O", 0.7713, 0.1367, 0.7998], ["O", 0.807, 0.3596, 0.8735], ["Ge", 0.8368, 0.4, 0.7814], ["O", 0.2111, 0.6729, 0.6636], ["O", 0.9732, 0.9418, 0.7794], ["N", 0.8629, 0.3859, 0.8187], ["O", 0.8703, 0.6275, 0.8629], ["O", 0.7567, 0.8999, 0.8122], ["Ge", 0.0085, 0.4794, 0.7195], ["O", 0.7762, 0.6037, 0.9628], ["O", 0.4255, 0.3668, 0.6667], ["O", 0.6458, 0.1796, 0.9132], ["O", 0.1342, 0.5521, 0.6092], ["O", 0.9821, 0.6819, 0.6706], ["Ge", 0.7939, 0.8907, 0.7776], ["O", 0.4705, 0.1623, 0.6628], ["Si", 0.1666, 0.0084, 0.6243], ["O", 0.8624, 0.8786, 0.8597], ["O", 0.497, 0.4627, 0.6191], ["O", 0.1057, 0.2816, 0.6157], ["Ge", 0.8125, 0.4646, 0.9496], ["O", 0.0832, 0.5598, 0.8568], ["Ge", 0.8476, 0.6463, 0.6462], ["Ge", 0.5374, 0.3279, 0.6427], ["O", 0.6127, 0.1578, 0.8375], ["O", 0.2684, 0.4696, 0.6556], ["O", 0.7102, 0.9663, 0.7582], ["Ge", 0.8095, 0.771, 0.7245], ["O", 0.4253, 0.713, 0.7094], ["Ge", 0.4325, 0.5517, 0.64], ["N", 0.4288, 0.6841, 0.6178], ["Ge", 0.5394, 0.862, 0.6295], ["O", 0.7874, 0.1153, 0.9597], ["Ge", 0.6596, 0.3193, 0.8943], ["Ge", 0.1509, 0.6533, 0.7696], ["O", 0.7932, 0.6137, 0.7152], ["Ge", 0.3231, 0.4841, 0.9493], ["Si", 0.0652, 0.8976, 0.7597], ["Ge", 0.6615, 0.8334, 0.9302], ["O", 0.9804, 0.5183, 0.9601], ["O", 0.171, 0.6563, 0.805], ["Ge", 0.1719, 0.273, 0.839], ["O", 0.1306, 0.3811, 0.8192], ["Ge", 0.9193, 0.0886, 0.9409], ["N", 0.7219, 0.252, 0.7577], ["Ge", 0.9047, 0.4987, 0.8505], ["O", 0.5, 0.9783, 0.615], ["Ge", 0.6167, 0.0724, 0.9412], ["Ge", 0.3795, 0.0958, 0.7826], ["Ge", 0.4609, 0.5403, 0.8333], ["Si", 0.1373, 0.7352, 0.6827], ["Ge", 0.6165, 0.3335, 0.7498], ["O", 0.6836, 0.8021, 0.9643], ["N", 0.9064, 0.0899, 0.6595], ["O", 0.8227, 0.2104, 0.6127], ["N", 0.7079, 0.4621, 0.9192], ["O", 0.8083, 0.6816, 0.8124], ["O", 0.3605, 0.6191, 0.8405], ["O", 0.9975, 0.4842, 0.7592], ["O", 0.1847, 0.1136, 0.9148], ["O", 0.1325, 0.4276, 0.7157], ["O", 0.4896, 0.4899, 0.961], ["O", 0.827, 0.7888, 0.6546], ["Ge", 0.7459, 0.4712, 0.6942], ["O", 0.1325, 0.2756, 0.8731], ["O", 0.1719, 0.872, 0.6148], ["O", 0.9899, 0.3857, 0.6561], ["O", 0.5217, 0.5674, 0.7986], ["O", 0.7085, 0.8832, 0.6159], ["O", 0.8423, 0.1376, 0.8489], ["O", 0.6168, 0.4085, 0.8232], ["O", 0.225, 0.0195, 0.7645], ["O", 0.2953, 0.1523, 0.6131], ["O", 0.3569, 0.355, 0.8377], ["O", 0.6038, 0.2878, 0.6145], ["Ge", 0.174, 0.0504, 0.9495], ["O", 0.0723, 0.7555, 0.7669], ["Ge", 0.3081, 0.5561, 0.7246], ["O", 0.1817, 0.349, 0.9652], ["Ge", 0.8836, 0.0111, 0.8367], ["N", 0.7404, 0.4895, 0.7694], ["O", 0.84, 0.392, 0.7073], ["O", 0.1592, 0.8901, 0.9598], ["O", 0.6981, 0.3108, 0.9664], ["O", 0.4745, 0.0068, 0.7767], ["Ge", 0.5134, 0.2438, 0.8379], ["Ge", 0.1493, 0.5192, 0.6436], ["Ge", 0.9526, 0.2321, 0.6361], ["O", 0.367, 0.1238, 0.818], ["O", 0.823, 0.9578, 0.9167], ["O", 0.0068, 0.9786, 0.6135], ["O", 0.4581, 0.2619, 0.7669], ["O", 0.73, 0.7365, 0.7581], ["N", 0.7095, 0.4736, 0.6593], ["N", 0.0126, 0.0372, 0.9632], ["Ge", 0.7833, 0.7066, 0.8475], ["O", 0.5579, 0.9078, 0.9253], ["O", 0.6036, 0.6197, 0.8557], ["Si", 0.7719, 0.2062, 0.8291], ["O", 0.0621, 0.1032, 0.8273], ["Ge", 0.8651, 0.9461, 0.6389], ["Ge", 0.6363, 0.5586, 0.9375], ["Ge", 0.4046, 0.3367, 0.7016], ["O", 0.5533, 0.6327, 0.6674], ["O", 0.3532, 0.6449, 0.9608], ["O", 0.9919, 0.8798, 0.7294], ["O", 0.16, 0.0228, 0.6573]]}, "structure_after_r2scan": {"lattice_angstrom": [[9.567, 5.524, 0.0], [-9.567, 5.524, 0.0], [0.0, 0.0, 48.589]], "sites_fractional": [["Ga", 0.0138, 0.5063, 0.5777], ["Ga", 0.1704, 0.8377, 0.5773], ["Ga", 0.0005, 0.9999, 0.5739], ["Ga", 0.1569, 0.3259, 0.5795], ["Ga", 0.3332, 0.6626, 0.5819], ["Ga", 0.3357, 0.1693, 0.5759], ["Ga", 0.4989, 0.4954, 0.5787], ["Ga", 0.6713, 0.8367, 0.5765], ["Ga", 0.5013, 0.9999, 0.5771], ["Ga", 0.6651, 0.3296, 0.5784], ["Ga", 0.8393, 0.6636, 0.5765], ["Ga", 0.8337, 0.1746, 0.5766], ["N", 0.1762, 0.6767, 0.5638], ["N", 0.3372, 0.0032, 0.5638], ["N", 0.1664, 0.1674, 0.5633], ["N", 0.3304, 0.4948, 0.5669], ["N", 0.5017, 0.8308, 0.5646], ["N", 0.5017, 0.3358, 0.5638], ["N", 0.6688, 0.6652, 0.5664], ["N", 0.8357, 0.0048, 0.5639], ["N", 0.6643, 0.1662, 0.5635], ["N", 0.8373, 0.4947, 0.5651], ["N", 0.0004, 0.8323, 0.5632], ["N", 0.0025, 0.3374, 0.5632], ["Ga", 0.1687, 0.6685, 0.5243], ["Ga", 0.334, 0.0001, 0.524], ["Ga", 0.1671, 0.1681, 0.5237], ["Ga", 0.3321, 0.4995, 0.5256], ["Ga", 0.4989, 0.8324, 0.5246], ["Ga", 0.5004, 0.3339, 0.524], ["Ga", 0.6666, 0.666, 0.5246], ["Ga", 0.8334, 0.0012, 0.5237], ["Ga", 0.6658, 0.1665, 0.524], ["Ga", 0.8341, 0.4979, 0.5246], ["Ga", 0.0007, 0.8328, 0.5235], ["Ga", 0.0009, 0.3342, 0.5239], ["N", 0.0, 0.5, 0.5108], ["N", 0.1667, 0.8333, 0.5108], ["N", 0.0, 0.0, 0.5108], ["N", 0.1667, 0.3333, 0.5108], ["N", 0.3333, 0.6667, 0.5108], ["N", 0.3333, 0.1667, 0.5108], ["N", 0.5, 0.5, 0.5108], ["N", 0.6667, 0.8333, 0.5108], ["N", 0.5, 0.0, 0.5108], ["N", 0.6667, 0.3333, 0.5108], ["N", 0.8333, 0.6667, 0.5108], ["N", 0.8333, 0.1667, 0.5108], ["Ga", 0.0, 0.5, 0.4705], ["Ga", 0.1667, 0.8333, 0.4705], ["Ga", 0.0, 0.0, 0.4705], ["Ga", 0.1667, 0.3333, 0.4705], ["Ga", 0.3333, 0.6667, 0.4705], ["Ga", 0.3333, 0.1667, 0.4705], ["Ga", 0.5, 0.5, 0.4705], ["Ga", 0.6667, 0.8333, 0.4705], ["Ga", 0.5, 0.0, 0.4705], ["Ga", 0.6667, 0.3333, 0.4705], ["Ga", 0.8333, 0.6667, 0.4705], ["Ga", 0.8333, 0.1667, 0.4705], ["N", 0.1667, 0.6667, 0.4574], ["N", 0.3333, 1.0, 0.4574], ["N", 0.1667, 0.1667, 0.4574], ["N", 0.3333, 0.5, 0.4574], ["N", 0.5, 0.8333, 0.4574], ["N", 0.5, 0.3333, 0.4574], ["N", 0.6667, 0.6667, 0.4574], ["N", 0.8333, 1.0, 0.4574], ["N", 0.6667, 0.1667, 0.4574], ["N", 0.8333, 0.5, 0.4574], ["N", 0.0, 0.8333, 0.4574], ["N", 1.0, 0.3333, 0.4574], ["Ga", 0.1667, 0.6667, 0.4171], ["Ga", 0.3333, 1.0, 0.4171], ["Ga", 0.1667, 0.1667, 0.4171], ["Ga", 0.3333, 0.5, 0.4171], ["Ga", 0.5, 0.8333, 0.4171], ["Ga", 0.5, 0.3333, 0.4171], ["Ga", 0.6667, 0.6667, 0.4171], ["Ga", 0.8333, 1.0, 0.4171], ["Ga", 0.6667, 0.1667, 0.4171], ["Ga", 0.8333, 0.5, 0.4171], ["Ga", 0.0, 0.8333, 0.4171], ["Ga", 1.0, 0.3333, 0.4171], ["N", 0.0, 0.5, 0.4039], ["N", 0.1667, 0.8333, 0.4039], ["N", 0.0, 0.0, 0.4039], ["N", 0.1667, 0.3333, 0.4039], ["N", 0.3333, 0.6667, 0.4039], ["N", 0.3333, 0.1667, 0.4039], ["N", 0.5, 0.5, 0.4039], ["N", 0.6667, 0.8333, 0.4039], ["N", 0.5, 0.0, 0.4039], ["N", 0.6667, 0.3333, 0.4039], ["N", 0.8333, 0.6667, 0.4039], ["N", 0.8333, 0.1667, 0.4039], ["Ga", 0.0, 0.5, 0.3636], ["Ga", 0.1667, 0.8333, 0.3636], ["Ga", 0.0, 0.0, 0.3636], ["Ga", 0.1667, 0.3333, 0.3636], ["Ga", 0.3333, 0.6667, 0.3636], ["Ga", 0.3333, 0.1667, 0.3636], ["Ga", 0.5, 0.5, 0.3636], ["Ga", 0.6667, 0.8333, 0.3636], ["Ga", 0.5, 0.0, 0.3636], ["Ga", 0.6667, 0.3333, 0.3636], ["Ga", 0.8333, 0.6667, 0.3636], ["Ga", 0.8333, 0.1667, 0.3636], ["N", 0.1667, 0.6667, 0.3505], ["N", 0.3333, 1.0, 0.3505], ["N", 0.1667, 0.1667, 0.3505], ["N", 0.3333, 0.5, 0.3505], ["N", 0.5, 0.8333, 0.3505], ["N", 0.5, 0.3333, 0.3505], ["N", 0.6667, 0.6667, 0.3505], ["N", 0.8333, 1.0, 0.3505], ["N", 0.6667, 0.1667, 0.3505], ["N", 0.8333, 0.5, 0.3505], ["N", 0.0, 0.8333, 0.3505], ["N", 1.0, 0.3333, 0.3505], ["H", 0.3333, 1.0, 0.3295], ["H", 0.1667, 0.1667, 0.3295], ["H", 0.3333, 0.5, 0.3295], ["H", 0.5, 0.8333, 0.3295], ["H", 0.6667, 0.6667, 0.3295], ["H", 0.6667, 0.1667, 0.3295], ["H", 0.8333, 0.5, 0.3295], ["H", 0.0, 0.8333, 0.3295], ["H", 1.0, 0.3333, 0.3295], ["Ga", 0.9998, 0.5023, 0.9982], ["Ga", 0.1657, 0.8421, 0.9961], ["Ga", 0.9963, 0.002, 0.0004], ["Ga", 0.1658, 0.3294, 0.0019], ["Ga", 0.3342, 0.6651, 0.998], ["Ga", 0.3336, 0.1677, 0.0008], ["Ga", 0.5001, 0.4978, 0.0018], ["Ga", 0.6644, 0.8311, 0.0005], ["Ga", 0.4954, 0.0006, 0.0013], ["Ga", 0.6669, 0.328, 0.0025], ["Ga", 0.8278, 0.6643, 0.0012], ["Ga", 0.8258, 0.1624, 0.0002], ["N", 0.1679, 0.6714, 0.0101], ["N", 0.3292, 0.9988, 0.0138], ["N", 0.1655, 0.1651, 0.0149], ["N", 0.3345, 0.5004, 0.0137], ["N", 0.4976, 0.8322, 0.0122], ["N", 0.5021, 0.3334, 0.0136], ["N", 0.6636, 0.6644, 0.014], ["N", 0.8291, 0.9993, 0.0135], ["N", 0.6649, 0.1622, 0.0149], ["N", 0.8343, 0.5008, 0.0136], ["N", 0.9954, 0.8317, 0.0121], ["N", 0.9953, 0.332, 0.0116], ["Ga", 0.1672, 0.6684, 0.0519], ["Ga", 0.332, 0.9993, 0.0534], ["Ga", 0.1667, 0.1664, 0.0541], ["Ga", 0.3337, 0.5007, 0.0537], ["Ga", 0.4994, 0.8329, 0.053], ["Ga", 0.4998, 0.333, 0.0539], ["Ga", 0.6665, 0.6665, 0.054], ["Ga", 0.8332, 0.0002, 0.0536], ["Ga", 0.6666, 0.1656, 0.0543], ["Ga", 0.8342, 0.5006, 0.0536], ["Ga", 0.0003, 0.8334, 0.0528], ["Ga", 0.9988, 0.3332, 0.0529], ["N", 0.0, 0.5, 0.0666], ["N", 0.1667, 0.8333, 0.0666], ["N", 0.0, 0.0, 0.0666], ["N", 0.1667, 0.3333, 0.0666], ["N", 0.3333, 0.6667, 0.0666], ["N", 0.3333, 0.1667, 0.0666], ["N", 0.5, 0.5, 0.0666], ["N", 0.6667, 0.8333, 0.0666], ["N", 0.5, 0.0, 0.0666], ["N", 0.6667, 0.3333, 0.0666], ["N", 0.8333, 0.6667, 0.0666], ["N", 0.8333, 0.1667, 0.0666], ["Ga", 0.0, 0.5, 0.1069], ["Ga", 0.1667, 0.8333, 0.1069], ["Ga", 0.0, 0.0, 0.1069], ["Ga", 0.1667, 0.3333, 0.1069], ["Ga", 0.3333, 0.6667, 0.1069], ["Ga", 0.3333, 0.1667, 0.1069], ["Ga", 0.5, 0.5, 0.1069], ["Ga", 0.6667, 0.8333, 0.1069], ["Ga", 0.5, 0.0, 0.1069], ["Ga", 0.6667, 0.3333, 0.1069], ["Ga", 0.8333, 0.6667, 0.1069], ["Ga", 0.8333, 0.1667, 0.1069], ["N", 0.1667, 0.6667, 0.1201], ["N", 0.3333, 1.0, 0.1201], ["N", 0.1667, 0.1667, 0.1201], ["N", 0.3333, 0.5, 0.1201], ["N", 0.5, 0.8333, 0.1201], ["N", 0.5, 0.3333, 0.1201], ["N", 0.6667, 0.6667, 0.1201], ["N", 0.8333, 1.0, 0.1201], ["N", 0.6667, 0.1667, 0.1201], ["N", 0.8333, 0.5, 0.1201], ["N", 0.0, 0.8333, 0.1201], ["N", 1.0, 0.3333, 0.1201], ["Ga", 0.1667, 0.6667, 0.1604], ["Ga", 0.3333, 1.0, 0.1604], ["Ga", 0.1667, 0.1667, 0.1604], ["Ga", 0.3333, 0.5, 0.1604], ["Ga", 0.5, 0.8333, 0.1604], ["Ga", 0.5, 0.3333, 0.1604], ["Ga", 0.6667, 0.6667, 0.1604], ["Ga", 0.8333, 1.0, 0.1604], ["Ga", 0.6667, 0.1667, 0.1604], ["Ga", 0.8333, 0.5, 0.1604], ["Ga", 0.0, 0.8333, 0.1604], ["Ga", 1.0, 0.3333, 0.1604], ["N", 0.0, 0.5, 0.1735], ["N", 0.1667, 0.8333, 0.1735], ["N", 0.0, 0.0, 0.1735], ["N", 0.1667, 0.3333, 0.1735], ["N", 0.3333, 0.6667, 0.1735], ["N", 0.3333, 0.1667, 0.1735], ["N", 0.5, 0.5, 0.1735], ["N", 0.6667, 0.8333, 0.1735], ["N", 0.5, 0.0, 0.1735], ["N", 0.6667, 0.3333, 0.1735], ["N", 0.8333, 0.6667, 0.1735], ["N", 0.8333, 0.1667, 0.1735], ["Ga", 0.0, 0.5, 0.2138], ["Ga", 0.1667, 0.8333, 0.2138], ["Ga", 0.0, 0.0, 0.2138], ["Ga", 0.1667, 0.3333, 0.2138], ["Ga", 0.3333, 0.6667, 0.2138], ["Ga", 0.3333, 0.1667, 0.2138], ["Ga", 0.5, 0.5, 0.2138], ["Ga", 0.6667, 0.8333, 0.2138], ["Ga", 0.5, 0.0, 0.2138], ["Ga", 0.6667, 0.3333, 0.2138], ["Ga", 0.8333, 0.6667, 0.2138], ["Ga", 0.8333, 0.1667, 0.2138], ["N", 0.1667, 0.6667, 0.227], ["N", 0.3333, 1.0, 0.227], ["N", 0.1667, 0.1667, 0.227], ["N", 0.3333, 0.5, 0.227], ["N", 0.5, 0.8333, 0.227], ["N", 0.5, 0.3333, 0.227], ["N", 0.6667, 0.6667, 0.227], ["N", 0.8333, 1.0, 0.227], ["N", 0.6667, 0.1667, 0.227], ["N", 0.8333, 0.5, 0.227], ["N", 0.0, 0.8333, 0.227], ["N", 1.0, 0.3333, 0.227], ["H", 0.3333, 1.0, 0.248], ["H", 0.1667, 0.1667, 0.248], ["H", 0.3333, 0.5, 0.248], ["H", 0.5, 0.8333, 0.248], ["H", 0.6667, 0.6667, 0.248], ["H", 0.6667, 0.1667, 0.248], ["H", 0.8333, 0.5, 0.248], ["H", 0.0, 0.8333, 0.248], ["H", 1.0, 0.3333, 0.248], ["O", 0.3905, 0.4534, 0.7241], ["O", 0.7302, 0.8432, 0.7059], ["O", 0.6153, 0.669, 0.9155], ["O", 0.3029, 0.1619, 0.7069], ["O", 0.5198, 0.2716, 0.8731], ["O", 0.3149, 0.4289, 0.9152], ["Ge", 0.6657, 0.0808, 0.7713], ["O", 0.5838, 0.3595, 0.7139], ["O", 0.4934, 0.0336, 0.9647], ["Ge", 0.3077, 0.0676, 0.6771], ["Ge", 0.1713, 0.2612, 0.9073], ["O", 0.5732, 0.8991, 0.6649], ["Ge", 0.5758, 0.7753, 0.6863], ["O", 0.8792, 0.6424, 0.6123], ["O", 0.2884, 0.6324, 0.7549], ["O", 0.254, 0.9001, 0.6901], ["Ge", 0.1942, 0.5541, 0.8296], ["O", 0.0133, 0.2379, 0.9206], ["O", 0.1073, 0.6621, 0.7132], ["O", 0.3293, 0.1823, 0.9638], ["Ge", 0.6734, 0.5406, 0.7965], ["O", 0.7865, 0.1427, 0.7985], ["O", 0.8137, 0.3605, 0.8728], ["Ge", 0.8434, 0.4009, 0.7807], ["O", 0.2135, 0.6797, 0.6625], ["O", 0.9807, 0.9465, 0.7787], ["N", 0.8734, 0.3887, 0.818], ["O", 0.8801, 0.6294, 0.862], ["O", 0.7659, 0.9027, 0.812], ["Ge", 0.0126, 0.4823, 0.7179], ["O", 0.7801, 0.6046, 0.9626], ["O", 0.4279, 0.3716, 0.6665], ["O", 0.656, 0.1808, 0.9126], ["O", 0.1346, 0.5561, 0.6091], ["O", 0.9829, 0.6844, 0.6708], ["Ge", 0.8009, 0.8929, 0.7773], ["O", 0.4735, 0.1677, 0.6622], ["Si", 0.1683, 0.0131, 0.624], ["O", 0.8759, 0.8814, 0.8588], ["O", 0.4969, 0.4638, 0.6191], ["O", 0.1115, 0.2923, 0.6161], ["Ge", 0.8167, 0.466, 0.9496], ["O", 0.0918, 0.561, 0.8563], ["Ge", 0.8498, 0.653, 0.646], ["Ge", 0.5399, 0.3334, 0.6419], ["O", 0.6238, 0.1592, 0.8355], ["O", 0.2723, 0.4772, 0.6565], ["O", 0.7152, 0.9659, 0.758], ["Ge", 0.816, 0.7744, 0.7241], ["O", 0.4298, 0.7181, 0.7085], ["Ge", 0.4345, 0.5548, 0.6401], ["N", 0.4316, 0.6862, 0.6176], ["Ge", 0.5423, 0.8647, 0.6291], ["O", 0.7904, 0.1162, 0.9593], ["Ge", 0.6684, 0.3218, 0.8942], ["Ge", 0.1544, 0.6533, 0.7687], ["O", 0.7955, 0.6151, 0.7154], ["Ge", 0.3262, 0.4844, 0.9494], ["Si", 0.0715, 0.8992, 0.7593], ["Ge", 0.6625, 0.8332, 0.9302], ["O", 0.9839, 0.5164, 0.9598], ["O", 0.1727, 0.6531, 0.8041], ["Ge", 0.1815, 0.2759, 0.8388], ["O", 0.1393, 0.3826, 0.8188], ["Ge", 0.9211, 0.0882, 0.9406], ["N", 0.7278, 0.2534, 0.7572], ["Ge", 0.9134, 0.4995, 0.85], ["O", 0.5009, 0.9797, 0.6147], ["Ge", 0.6208, 0.0739, 0.9411], ["Ge", 0.3876, 0.0974, 0.7821], ["Ge", 0.4698, 0.5441, 0.8328], ["Si", 0.1405, 0.7403, 0.6821], ["Ge", 0.6227, 0.3351, 0.7488], ["O", 0.6838, 0.8014, 0.9643], ["N", 0.9077, 0.0956, 0.6594], ["O", 0.8274, 0.2145, 0.6124], ["N", 0.7147, 0.4651, 0.9188], ["O", 0.8175, 0.6841, 0.8119], ["O", 0.3701, 0.6246, 0.8388], ["O", 0.0018, 0.4846, 0.7582], ["O", 0.1875, 0.1135, 0.9146], ["O", 0.1376, 0.4323, 0.7143], ["O", 0.4923, 0.4897, 0.9607], ["O", 0.833, 0.797, 0.6551], ["Ge", 0.7495, 0.4757, 0.6935], ["O", 0.1414, 0.2762, 0.8729], ["O", 0.1721, 0.8763, 0.6144], ["O", 0.9929, 0.3916, 0.6562], ["O", 0.53, 0.5684, 0.7982], ["O", 0.7112, 0.8863, 0.6157], ["O", 0.8528, 0.1399, 0.848], ["O", 0.6277, 0.4116, 0.8232], ["O", 0.2322, 0.0181, 0.7644], ["O", 0.298, 0.1566, 0.613], ["O", 0.3663, 0.3593, 0.8374], ["O", 0.6089, 0.2934, 0.6142], ["Ge", 0.1762, 0.0492, 0.9493], ["O", 0.075, 0.7553, 0.7665], ["Ge", 0.3126, 0.5607, 0.7233], ["O", 0.1852, 0.3467, 0.9648], ["Ge", 0.8945, 0.0137, 0.8362], ["N", 0.7454, 0.4886, 0.7691], ["O", 0.8416, 0.3954, 0.7073], ["O", 0.1608, 0.8885, 0.9595], ["O", 0.6983, 0.312, 0.9658], ["O", 0.4833, 0.0091, 0.7767], ["Ge", 0.5257, 0.2455, 0.8373], ["Ge", 0.1522, 0.5235, 0.6433], ["Ge", 0.9558, 0.2376, 0.6362], ["O", 0.378, 0.1295, 0.8174], ["O", 0.8243, 0.956, 0.9165], ["O", 0.0087, 0.9847, 0.6135], ["O", 0.4628, 0.2605, 0.7655], ["O", 0.7382, 0.7388, 0.758], ["N", 0.7123, 0.479, 0.6588], ["N", 0.0145, 0.0364, 0.9626], ["Ge", 0.7934, 0.7088, 0.847], ["O", 0.5614, 0.9098, 0.9246], ["O", 0.6136, 0.6253, 0.855], ["Si", 0.7843, 0.2093, 0.8281], ["O", 0.0728, 0.1066, 0.8266], ["Ge", 0.8679, 0.9529, 0.6389], ["Ge", 0.6404, 0.5594, 0.9374], ["Ge", 0.4067, 0.3397, 0.7013], ["O", 0.5591, 0.6368, 0.667], ["O", 0.3541, 0.6449, 0.9604], ["O", 0.9987, 0.8819, 0.729], ["O", 0.1621, 0.0277, 0.6571]]}, "definitions": "The barrier for holes is the channel's valence edge less the insulator's, and that for electrons is the insulator's conduction edge less the channel's. By our own rule, the glass's valence edge passes over one filled level for every 20 anions, which in oxides usually puts it 0.2 to 0.7 eV under the highest, and with nitrogen can put it further. Its conduction edge passes over up to as many empty levels that are spread over fewer than ten atoms.", "run_times": ["r²SCAN and HSE06 on the channel's crystal (4 atoms): 11 s on 16 vCPUs (Intel Xeon).", "melt, quench and vibrations of the glass with PET-MAD, 6 runs (116 atoms): 1,090 to 1,237 s each on 4 vCPUs (Intel Xeon).", "r²SCAN relaxation of the glass in the DFT code, 5 runs (116 atoms): 150 to 1,879 s each on 16 vCPUs (AMD EPYC, Intel Xeon).", "levels of the glass in the DFT code, once with HSE06 and twice with dielectric-dependent PBE0, 5 runs (116 atoms): 372 to 1,579 s each on 16 vCPUs (AMD EPYC, Intel Xeon).", "r²SCAN relaxation of the glass in the DFT code, with no result: 392 s on 16 vCPUs (AMD EPYC).", "melt and quench of the insulator on the channel with PET-MAD, 10 runs (296 atoms): 644 to 1,488 s each on 16 vCPUs (AMD EPYC, Intel Xeon).", "r²SCAN relaxation of the stack in the DFT code, 10 runs (386 atoms): 300 to 1,223 s each on 16 vCPUs (AMD EPYC)."]}